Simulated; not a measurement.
{"material": "amorphous Hf₃₂Zr₂₇Sr₂₃Al₁₈ oxide", "family": "amorphous high-κ oxides", "design": {"base": "Hf", "second": "Al", "second_percent": 18, "third": "Zr", "third_percent": 27, "fourth": "Sr", "fourth_percent": 23, "nitrogen": 0}, "nominal_atomic_percent": {"Al": 6.72, "Hf": 11.94, "O": 62.69, "Sr": 8.58, "Zr": 10.07}, "method": "One cell of this glass, which learned potentials quenched from the melt and DFT then relaxed. One cell's values scatter about the glass's. Springs kept the hot anions from pairing. So fast a quench leaves more disorder than a real glass has, and the composition may really crystallise or unmix. VASP then calculated the cells in r²SCAN+rVV10 at one k-point, without spin. A cell counts as relaxed if no force is over 0.15 eV/Å. A learned potential proposes how the ions follow a strain or a field, and directions in which it slides are pinned. That can leave one cell's modulus a fifth too high. The moduli are Voigt's averages, an upper bound. Neighbours are counted within 1.32 times the cation's usual distance to its three nearest anions, and their means are over the cations. The mean bond length averages each kind of bond's median. The formation energy is from the elements' crystals and molecules, whose runs had their own cutoff and k-meshes, with no correction. The electrons' responses are plain r²SCAN's. The spectrum is of independent electrons on a finer mesh, with the empty bands raised by HSE06's shift. Tauc's line is fitted where α is 30,000 to 200,000 per cm, and no gap is given where it ends well below the cells' lowest transitions. The index is at 633 nm, from ε∞ in a finite field, with that spectrum's dispersion.", "check_against_measurements": {"summary": "Against measurements on dense films and bulk glasses of oxides and oxynitrides, this method's mean error, and its root-mean-square error in a change, were: density 1% low and 5% (45 cases); Young's modulus 18% low and 21% (29 cases); index 1% high and 3% (34 cases); dielectric constant κ 3% low and 37% (76 cases); Tauc gap 13% low and 23% (31 cases, and 1 with no value). Over amorphous materials of all sorts, they were 1% high and 2% for 50 bond lengths, and 1% high and 13% for 53 coordination numbers. No formation energy or thermal conductivity was compared.", "properties": {"density": {"bar": "met", "least_change_taken_as_resolved": "12%"}, "Young's modulus": {"bar": "missed, with an error in a change of 21% (23% among films), against a bar of 11% and 64% for predicting no change", "least_change_taken_as_resolved": "26%"}, "refractive index": {"bar": "missed, with an error in a change of 4.1% among films, against a bar of 3.5% and 19% for predicting no change", "least_change_taken_as_resolved": "7%"}, "dielectric constant κ": {"bar": "missed, with an error in a change of 37% (45% among films), against a bar of 15% and 90% for predicting no change", "least_change_taken_as_resolved": "57%"}, "Tauc gap": {"bar": "missed, with an error in a change of 23%, against a bar of 9% and 39% for predicting no change", "least_change_taken_as_resolved": "26%"}, "mean bond length": {"bar": "missed, with an error in a change of 2.7% among films, against a bar of 2% and 22% for predicting no change", "least_change_taken_as_resolved": "4%"}, "mean coordination number": {"bar": "missed, with an error in a change of 13% (15% among films), against a bar of 10% and 69% for predicting no change", "least_change_taken_as_resolved": "17%"}}}, "atoms_in_the_cell": {"Al": 6, "Hf": 12, "O": 62, "Sr": 9, "Zr": 10}, "density_g_per_cm3": 6.347, "youngs_modulus_gpa": 109.386, "mean_coordination": 6.378, "mean_bond_length_angstrom": 2.241, "formation_energy_ev_per_atom": -3.548, "static_dielectric_constant": 19.909, "refractive_index": 1.986, "tauc_gap_ev": 5.292, "bulk_modulus_gpa": 87.895, "shear_modulus_gpa": 42.313, "electronic_dielectric_constant": 3.832, "hse06_gap_between_levels_at_gamma_ev": 5.267, "failures": [], "structure_from_the_learned_potential": {"cubic_cell_side_angstrom": 11.009, "positions_angstrom": {"Al": [[6.332, 6.404, 8.605], [0.418, 10.827, 6.377], [9.591, 5.396, 4.404], [2.219, 10.015, 4.086], [2.136, 9.988, 8.771], [0.466, 5.982, 8.514]], "Hf": [[9.06, 8.426, 2.449], [2.043, 7.624, 6.344], [9.806, 1.15, 10.685], [4.507, 0.799, 2.006], [4.487, 0.689, 9.234], [5.409, 3.324, 3.664], [8.984, 6.689, 10.921], [7.057, 4.326, 6.458], [5.806, 9.559, 7.113], [4.703, 6.211, 5.224], [5.285, 1.73, 6.358], [0.433, 0.356, 2.238]], "O": [[5.041, 1.171, 0.081], [4.957, 4.127, 6.5], [2.055, 3.693, 7.213], [6.119, 4.416, 1.919], [3.51, 7.551, 0.399], [1.07, 1.421, 6.705], [1.756, 9.205, 2.511], [0.147, 10.642, 0.223], [8.897, 7.04, 4.074], [2.914, 7.32, 4.586], [3.882, 4.764, 3.983], [6.386, 5.125, 4.569], [4.872, 2.473, 8.321], [4.218, 2.019, 4.743], [6.49, 6.333, 6.81], [10.44, 7.141, 9.473], [0.433, 9.994, 8.051], [6.149, 1.558, 2.761], [4.354, 0.045, 7.148], [2.516, 0.492, 1.264], [9.654, 1.314, 1.687], [1.375, 9.448, 5.576], [3.93, 10.399, 3.777], [8.944, 4.957, 5.995], [9.065, 10.609, 9.475], [6.351, 10.96, 8.792], [3.561, 6.291, 6.923], [5.345, 8.458, 5.455], [0.388, 2.444, 10.662], [7.299, 9.406, 3.093], [8.966, 4.733, 10.797], [10.066, 9.985, 3.01], [10.178, 6.794, 1.677], [1.8, 4.712, 1.293], [6.747, 2.713, 5.127], [10.739, 4.371, 8.455], [6.714, 0.278, 6.105], [4.855, 5.695, 9.469], [5.342, 7.003, 3.168], [7.822, 9.376, 7.31], [7.507, 7.149, 1.356], [7.649, 7.152, 9.512], [2.864, 8.715, 7.782], [3.889, 2.808, 2.004], [9.692, 0.275, 6.087], [2.821, 3.297, 9.802], [0.353, 6.777, 6.916], [7.988, 2.545, 7.359], [7.21, 4.664, 8.572], [0.975, 2.337, 2.351], [2.148, 6.031, 9.023], [10.114, 1.82, 8.563], [8.155, 2.246, 10.342], [9.157, 8.811, 0.364], [4.811, 9.749, 1.485], [1.603, 8.84, 10.115], [1.227, 0.461, 4.091], [8.64, 4.482, 3.233], [5.43, 8.084, 8.586], [0.194, 4.822, 4.201], [2.361, 0.719, 9.041], [3.819, 9.81, 9.867]], "Sr": [[6.715, 9.28, 10.567], [1.28, 6.603, 2.835], [10.196, 2.834, 6.087], [8.878, 7.384, 6.755], [4.048, 5.568, 1.538], [10.324, 3.917, 1.692], [2.068, 2.983, 4.526], [8.115, 0.591, 3.862], [6.07, 3.345, 10.701]], "Zr": [[7.206, 5.809, 2.825], [10.568, 9.233, 9.891], [3.562, 7.481, 9.37], [3.637, 4.418, 8.116], [2.186, 2.865, 0.79], [1.212, 2.376, 8.577], [8.915, 3.612, 9.05], [8.319, 0.365, 7.644], [2.821, 9.447, 0.758], [5.398, 8.963, 3.453]]}}, "structure_relaxed_by_dft": {"cubic_cell_side_angstrom": 10.934, "positions_angstrom": {"Al": [[6.283, 6.339, 8.562], [0.392, 10.8, 6.006], [9.586, 5.441, 4.423], [2.239, 9.618, 4.126], [1.965, 9.93, 8.437], [0.475, 5.897, 8.485]], "Hf": [[8.974, 8.416, 2.449], [1.985, 7.461, 6.264], [9.762, 1.083, 10.693], [4.403, 0.825, 2.207], [4.435, 0.643, 9.205], [5.422, 3.369, 3.595], [8.901, 6.633, 10.858], [7.02, 4.242, 6.422], [5.778, 9.513, 7.055], [4.817, 6.271, 5.155], [5.156, 1.7, 6.247], [0.492, 0.327, 2.355]], "O": [[4.863, 1.114, 0.142], [4.921, 3.946, 6.407], [2.037, 3.647, 7.167], [6.168, 4.413, 1.905], [3.299, 7.546, 0.463], [1.076, 1.351, 6.719], [1.686, 9.223, 2.43], [0.235, 10.512, 0.268], [8.79, 7.033, 4.072], [2.898, 7.681, 4.437], [3.908, 4.842, 3.909], [6.405, 5.089, 4.537], [4.817, 2.421, 8.274], [4.179, 1.957, 4.507], [6.374, 6.232, 6.758], [10.406, 7.053, 9.46], [0.26, 9.908, 7.9], [6.157, 1.606, 2.637], [4.263, 0.017, 7.089], [2.472, 0.586, 1.35], [9.623, 1.273, 1.752], [1.168, 9.203, 5.55], [3.879, 10.32, 3.835], [8.901, 4.943, 5.989], [8.967, 10.509, 9.473], [6.313, 10.89, 8.722], [3.49, 6.13, 6.669], [5.403, 8.375, 5.396], [0.387, 2.396, 10.654], [7.227, 9.408, 2.979], [8.866, 4.676, 10.772], [9.998, 9.906, 3.081], [10.041, 6.685, 1.708], [1.803, 4.682, 1.287], [6.697, 2.658, 5.072], [10.69, 4.283, 8.464], [6.622, 0.294, 6.063], [4.795, 5.679, 9.431], [5.371, 6.951, 3.12], [7.8, 9.344, 7.215], [7.393, 7.123, 1.291], [7.646, 7.118, 9.372], [2.839, 8.627, 7.626], [3.927, 2.887, 1.951], [9.587, 0.404, 5.946], [2.79, 3.249, 9.742], [0.3, 6.648, 6.889], [7.976, 2.537, 7.311], [7.135, 4.613, 8.532], [1.004, 2.327, 2.499], [2.174, 6.012, 8.893], [10.035, 1.75, 8.555], [8.107, 2.164, 10.316], [9.132, 8.743, 0.393], [4.697, 9.745, 1.529], [1.632, 8.825, 9.87], [1.181, 0.273, 4.263], [8.667, 4.437, 3.294], [5.403, 8.007, 8.488], [0.308, 5.0, 4.219], [2.315, 0.612, 9.046], [3.966, 9.648, 9.845]], "Sr": [[6.655, 9.26, 10.542], [1.328, 6.663, 2.651], [10.177, 2.86, 6.046], [8.833, 7.332, 6.807], [4.093, 5.551, 1.419], [10.29, 3.901, 1.707], [2.132, 3.233, 4.534], [8.054, 0.657, 3.837], [6.028, 3.174, 10.77]], "Zr": [[7.258, 5.798, 2.809], [10.501, 9.151, 9.794], [3.534, 7.508, 9.34], [3.635, 4.349, 8.065], [2.189, 2.823, 0.817], [1.188, 2.323, 8.541], [8.841, 3.546, 9.038], [8.305, 0.375, 7.599], [2.711, 9.528, 0.632], [5.338, 8.916, 3.378]]}}, "run_times": ["melt and quench on the learned potential PET-MAD-S 1.6 (with VASP's single points, to correct its pressure), 6 runs (97 to 104 atoms): 5,423 to 7,720 s each on 4 vCPUs (AMD EPYC, Intel Xeon).", "r²SCAN+rVV10 relaxation in VASP, 6 runs (97 to 104 atoms): 352 to 1,618 s each on 16 vCPUs (AMD EPYC).", "r²SCAN response to a field in VASP, 4 runs (97 to 102 atoms): 1,129 to 2,514 s each on 16 vCPUs (AMD EPYC, Intel Xeon).", "r²SCAN+rVV10 force constants in VASP, 4 runs (97 to 102 atoms): 730 to 1,817 s each on 16 vCPUs (AMD EPYC).", "r²SCAN+rVV10 elastic constants in VASP, 6 runs (97 to 104 atoms): 790 to 2,531 s each on 16 vCPUs (AMD EPYC, Intel Xeon).", "HSE06 levels in VASP, 4 runs (97 to 102 atoms): 280 to 547 s each on 16 vCPUs (AMD EPYC, Intel Xeon).", "r²SCAN optical spectrum in VASP, 4 runs (97 to 102 atoms): 620 to 1,124 s each on 16 vCPUs (AMD EPYC, Intel Xeon)."]}